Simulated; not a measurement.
{"formula": "Cu2HgI4", "space_group": "I-42m", "property": "Raman spectrum", "method": {"name": "harmonic modes at Γ, from force constants by displacements in r²SCAN+rVV10, and Born charges and Raman tensors by perturbation theory in r²SCAN, with Placzek's formula for a powder's areas at 532 nm and 300 K, off resonance", "program": "The DFT code, with our own scripts for the modes, their symmetries and their areas", "known_error": "In our tests on 40 insulators, half of 110 measured Raman lines were met within 1.4%, and nine in ten within 7%; the line of largest area was the one that is measured strongest in 8 of 10 crystals (whose spectra we took from memory), and no efficiency was set against a measured one."}, "notes": ["Strongest means of largest area. Widths aren't calculated, and a narrow line may stand taller.", "Only a few kinds of bond are examined in naming a mode's motion, so it may also stretch others.", "Polar modes are given at their transverse frequencies, with only the Raman area that is scattered within about 15 cm⁻¹ of those. Their longitudinal and oblique waves scatter at other frequencies, and are left out of the lines, the total and the shares.", "Copper's filled 3d levels lie too high in r²SCAN, which often makes the gap far too narrow, so the electrons' response may be several times too large.", "Stability away from Γ wasn't calculated.", "The values leave out spin–orbit coupling.", "The remaining notes are on the crystal's structure and ground state.", "r²SCAN binds monovalent Cu in halides too weakly against divalent Cu and the metal, by 0.3 to 0.5 eV for each Cu atom in our tests against measurement. So it makes the real CuCl, CuBr and CuI unstable, and halides with less Cu too stable.", "r²SCAN+rVV10 puts Cu's and Ag's filled d levels too high, so such a compound's gap is typically 1 to 2 eV too narrow, and can close.", "With spin–orbit coupling a gap in r²SCAN+rVV10 is usually too narrow, so it needn't be nearer the real one than the gap without."], "caution": "Some of these results are doubtful; see the notes after them.", "values": {"lines_allowed_by_symmetry": 12, "strongest_line_cm-1": 125, "strongest_line_percent_of_area": 47, "strongest_line_efficiency_1e-9_per_cm_per_sr": 15000, "total_efficiency_1e-9_per_cm_per_sr": 31000, "lines": [{"frequency_cm-1": 36, "symmetry": "E", "area_percent_of_strongest": null, "kinetic_energy_and_motion": "Hg 45%, I 36%, Cu 19%"}, {"frequency_cm-1": 52, "symmetry": "B2", "area_percent_of_strongest": 17, "kinetic_energy_and_motion": "Hg 55%, I 43%"}, {"frequency_cm-1": 52, "symmetry": "E", "area_percent_of_strongest": 10, "kinetic_energy_and_motion": "I 70%, Cu 29%"}, {"frequency_cm-1": 56, "symmetry": "B1", "area_percent_of_strongest": "<1", "kinetic_energy_and_motion": "Cu 54%, I 46%"}, {"frequency_cm-1": 90, "symmetry": "A1", "area_percent_of_strongest": 37, "kinetic_energy_and_motion": "I 100%"}, {"frequency_cm-1": 115, "symmetry": "E", "area_percent_of_strongest": 15, "kinetic_energy_and_motion": "I 44%, Cu 30%, Hg 26%"}, {"frequency_cm-1": 125, "symmetry": "A1", "area_percent_of_strongest": 100, "kinetic_energy_and_motion": "I 100%"}, {"frequency_cm-1": 128, "symmetry": "B2", "area_percent_of_strongest": 4, "kinetic_energy_and_motion": "I 77%, Hg 18%"}, {"frequency_cm-1": 131, "symmetry": "B2", "area_percent_of_strongest": 5, "kinetic_energy_and_motion": "Cu 77%, I 20%; stretches Cu–I"}, {"frequency_cm-1": 135, "symmetry": "E", "area_percent_of_strongest": 3, "kinetic_energy_and_motion": "Cu 61%, I 38%; stretches Cu–I"}, {"frequency_cm-1": 138, "symmetry": "E", "area_percent_of_strongest": 17, "kinetic_energy_and_motion": "I 51%, Cu 45%; stretches Cu–I"}, {"frequency_cm-1": 145, "symmetry": "B1", "area_percent_of_strongest": 2, "kinetic_energy_and_motion": "I 54%, Cu 46%; stretches Cu–I"}], "optical_modes_by_where_symmetry_allows_them": {"Raman": "2A1 + 2B1", "Raman and infrared": "3B2 + 5E", "neither Raman nor infrared": "A2"}, "mean_electronic_permittivity": 6.47}, "structure": {"cell": {"a": 6.03, "c": 12.348}, "sites": [["Cu", "4d", 0, 0.5, 0.25], ["Hg", "2a", 0, 0, 0], ["I", "8i", 0.2273, 0.2273, 0.3692]], "relaxed_in": "r²SCAN+rVV10", "starting_structure": "a measured one from the Crystallography Open Database"}, "ground_state": {"method": "r²SCAN+rVV10", "program": "dft", "energy_above_hull_meV_per_atom": 5, "magnetic_order": "none"}, "notes_on_the_results": {"notes": ["Its lines under 50 cm⁻¹ aren't counted among the strongest, in the shares or in the efficiencies. They lie close to the laser's own line, and their areas go nearly as the inverse square of an unsure frequency. As calculated, and in percent of the strongest line above 50 cm⁻¹, the area is 11 at 36 cm⁻¹.", "In the vibration at 125 cm⁻¹, with the largest move of an atom taken as 0.1 Å, the first-order changes of length include +0.04 Å for Cu–I (2.60 Å long) and −0.09 Å for Hg–I (2.83 Å long).", "With a least direct gap of only 0.88 eV in r²SCAN+rVV10, the Raman strengths are rough, and in our test a gap of 1.2 eV gave ZnO the wrong strongest line. They grow fast as a gap narrows, so any error in the gap shows in them, and a laser of 2.33 eV that is near the real gap, or above it, gives other strengths, by resonance."]}, "run_times": {"this_property": ["r²SCAN+rVV10 finite-difference Γ-point phonons with their ground state (7 atoms, 5×5×5 k-mesh): 46 s on 16 vCPUs (AMD EPYC).", "r²SCAN DFPT permittivity and Born charges with their ground state (7 atoms, 5×5×5 k-mesh, 7×7×7 k-mesh for the density and further k-points of its own for the field's response): 41 s on 16 vCPUs (AMD EPYC).", "r²SCAN DFPT Raman tensors and χ⁽²⁾ with their ground state (7 atoms, 4×4×4 k-mesh, 8×8×8 k-mesh for the density and further k-points of its own for the field's response): 6.2 min on 16 vCPUs (AMD EPYC).", "Together these used 2.0 vCPU-hours."]}}